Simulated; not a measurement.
{"formula": "MoIr3", "space_group": "Pmmn", "property": "relaxed structure and formation energy", "method": {"name": "r²SCAN", "program": "dft", "known_error": "On alloys and other crystals with few anions or none in our tests, it missed measured formation enthalpies by 0.05 eV per atom and volumes by 1.5% on average. Its competing phases and elements may have used any of our builds. Put on one zero, their energies agreed within 0.13 meV per atom in nine of ten, but about one magnetic run in fifty ended in another state."}, "notes": ["A learned potential took the relaxation's first steps, and DFT finished it. No distortion of lower symmetry was looked for, except any that an order of spins or orbitals brings, so the crystal may be unstable against one.", "The values with spin–orbit coupling rest on a further run, with no atom moved. All the others leave it out.", "The hull is built from a list of measured and predicted phases of these elements, in the same method. Most of those were relaxed by a learned potential and then loosely by DFT, which in a few left the potential's cell as it was.", "In our tests the cohesive energies of 22 transition metals missed by 0.4 eV per atom on average, and a compound carries its elements' errors in proportion.", "The states at the Fermi level are averaged over about 0.1 eV.", "A label such as Ir1 counts that element's sites, in the structure's order.", "The formation energy is relative to bcc Mo and fcc Ir."], "caution": "Some of these results are doubtful; see the notes after them.", "values": {"formation_energy_eV_per_atom": -0.33, "energy_above_hull_meV_per_atom": 29, "cohesive_energy_eV_per_atom": 7.08, "band_gap_eV": 0.0, "states_at_fermi_level_per_eV_per_atom": 0.62, "unenhanced_sommerfeld_coefficient_mJ_per_K2_per_mol_of_atoms": 1.46, "density_g_per_cm3": 19.37, "volume_Å3_per_atom": 14.42, "magnetic_order": "none", "formation_energy_with_spin_orbit_eV_per_atom": -0.327, "band_gap_with_spin_orbit_eV": 0.0, "states_at_fermi_level_with_spin_orbit_per_eV_per_atom": 0.63, "dimensions_of_bonding": 3, "is_polar": false, "nearest_neighbours_Å": {"Ir–Ir": 2.68, "Mo–Ir": 2.7}, "neighbours": {"Mo": "12 Ir at 2.70 to 2.76 Å [anticuboctahedron]", "Ir1": "8 Ir (4 at 2.68, 2 at 2.76 and 2 at 2.80 Å) and 4 Mo (2 at 2.70 and 2 at 2.76 Å) [anticuboctahedron]", "Ir2": "8 Ir at 2.68 to 2.81 Å and 4 Mo (2 at 2.71, 1 at 2.75 and 1 at 2.76 Å) [anticuboctahedron]"}, "shortest_distances_of_other_pairs_Å": {"Mo–Mo": 3.87}, "lowest_mixture_of_other_formulas": [{"formula": "MoIr5", "space_group": "Cmmm", "share_of_atoms": 0.5, "formation_energy_eV_per_atom": -0.223, "structure_is_from": "Alexandria"}, {"formula": "MoIr2", "space_group": "Pnma", "share_of_atoms": 0.5, "formation_energy_eV_per_atom": -0.361, "structure_is_from": "Alexandria"}], "energy_above_that_mixture_meV_per_atom": -38}, "measured": ["Measured on MoIr3 (P63/mmc): volume 14.29 Å³/atom (diffraction)."], "structure": {"origin_choice": 2, "cell": {"a": 4.359, "b": 5.514, "c": 4.799}, "sites": [["Mo", "2a", 0.25, 0.25, 0.1678], ["Ir", "2b", 0.25, 0.75, 0.1658], ["Ir", "4e", 0.25, 0.0045, 0.6697]], "relaxed_in": "r²SCAN", "before_relaxation": {"source": "a calculated one from the Alexandria database", "space_group": "Pmmn", "origin_choice": 2, "cell": {"a": 4.392, "b": 5.549, "c": 4.833}, "sites": [["Mo", "2a", 0.25, 0.25, 0.1673], ["Ir", "2b", 0.25, 0.75, 0.1661], ["Ir", "4e", 0.25, 0.0044, 0.6693]]}}, "notes_on_the_results": {"notes": ["The crystal lies 29 meV per atom above another structure of this formula, a measured one (COD 1523680) in space group P6_3/mmc. That structure has a formation energy of −0.360 eV per atom and 14.4 Å³ per atom, and is listed with 8 atoms in its primitive cell. On its own mesh of k-points, that structure's gap is zero in r²SCAN.", "No lower state came from starting with parallel spins."]}, "run_times": {"relaxation_and_ground_state": ["The learned potential PET-MAD, first guess at the structure, which DFT may not use (8 atoms): 12 s on 4 vCPUs (Intel Xeon).", "r²SCAN single point, 5 runs (8 atoms): from 18 s (256 k-points, light settings) to 35 s (756 k-points) on 4 vCPUs (Intel Xeon), summing to 2.2 min.", "r²SCAN relaxation, 2 runs (8 atoms): 10 s (336 k-points, 6 steps) and 13 s (756 k-points, 4 steps) on 16 vCPUs.", "r²SCAN single point with band energies (8 atoms, 360 k-points, bands at 320 k-points): 9 s on 16 vCPUs (AMD EPYC).", "r²SCAN single point with density of states (8 atoms, 192 k-points, 1,536-point k-mesh for the density of states): 5 s on 16 vCPUs (AMD EPYC).", "r²SCAN+SOC single point with density of states (8 atoms, 192 k-points, 1,536-point k-mesh for the density of states): 33 s on 16 vCPUs (Intel Xeon).", "Together these used 28 vCPU-minutes."]}}